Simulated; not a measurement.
{"formula": "VRhSi", "space_group": "Pnma", "property": "magnetocrystalline anisotropy and orbital moments", "method": {"name": "r²SCAN with spin–orbit coupling, in the projected form, by second variation, summed by tetrahedra, without the spins' canting", "program": "dft", "known_error": "On 20 ferromagnetic metals in our tests, given their measured structures and orders, it had the measured easy direction for 16 and the anisotropy constant within a factor of two for 10, but another order can reverse its sign. r²SCAN has no unique form for spins that can tilt. On 60 random magnets with small cells, in the DFT code but with smearing, older PAW data and coarser k-meshes, the spin–orbit part in its multicollinear form, which we trust less, differed from the projected form's by a median of 21%, and had the other sign for 6."}, "notes": ["The anisotropy is for 0 K, and includes the dipolar energy. We haven't tested the orbital moments against measurements.", "The remaining notes are on the crystal's structure and ground state.", "r²SCAN can give a metal moments that are too large, or that the real one lacks, and can choose the wrong order.", "r²SCAN's large moments on V made several metals' volumes over 5% too large in our tests."], "structure": {"cell": {"a": 6.027, "b": 3.86, "c": 7.093}, "sites": [["V", "4c", 0.026, 0.25, 0.1862], ["Rh", "4c", 0.1531, 0.25, 0.5604], ["Si", "4c", 0.2613, 0.25, 0.8804]], "relaxed_in": "r²SCAN", "starting_structure": "a calculated one from the Open Quantum Materials Database"}, "values": {"anisotropy_constant_MJ_per_m3": 0.67, "anisotropy_energy_meV_per_magnetic_atom": 0.17, "easy_axis": "a", "hard_axis": "b", "direction_is_clear_of_the_k_point_error": true, "orbital_moments_μB": {"spins along a": {"V": -0.011}, "spins along c": {"V": -0.003}}}, "ground_state": {"method": "r²SCAN", "program": "dft", "energy_above_hull_meV_per_atom": 0, "magnetic_order": "antiferromagnetic"}, "notes_on_the_results": {"notes": ["In the calculated order, spins are parallel out to 3.15 Å, and opposed in all of the V–V pairs at 3.29 Å and in none at 3.86 Å. The real crystal's pattern can be another.", "Spin–orbit coupling is added to the collinear state by second variation. In r²SCAN the spin moments within atomic spheres are V ±1.74, Si ±0.04 μB.", "The easiest direction is a. Spins along c cost 0.174 meV per magnetic atom more, and along b, the hardest, 0.201. The barrier between the first two is K = 0.67 MJ/m³, to within about 0.07 from the k-points and how they are summed.", "In meV per magnetic atom, the energy along c less that along a is made of +0.106 from spin–orbit coupling in second variation with smearing, +0.032 from removing the smearing and +0.036 from the dipolar fields between the atoms (without a sample's shape). Half the change in each element's spin–orbit energy is V +0.064, Rh +0.048, Si −0.005. That splits what two elements cause together equally between them, and would add up to the first part if second order were exact.", "Orbital moments are means over a site's atoms, projected on orthogonalised (Löwdin) atomic orbitals, in second variation, and positive where parallel to the atom's spin.", "The dipolar part is summed over the spin density of the run without spin–orbit coupling. It leaves out each atom's field on itself, taking an atom to be all the points that lie nearest to it.", "In its projected form, r²SCAN sees the spin density only along the direction that is being tested, so a tilt of the spins away from that direction has no exchange field. Symmetry lets the spins cant when they lie along some of these directions. The projected form leaves out the energy of that canting, which can exceed the whole anisotropy, and reverse its sign.", "The finest k-mesh has 5,832 points. The directions' energies are summed on it by tetrahedra, which have no smearing but converge more slowly with the k-mesh. The density, the spin and orbital moments and the elements' shares have a Gaussian smearing of 0.1 eV. The PAW data and the cutoff, of 495 eV, are the defaults of the DFT code."]}, "run_times": {"this_property": ["r²SCAN single point (12 atoms, 216 k-points, spin-polarised): 3.4 min on 4 vCPUs (Intel Xeon).", "NumPy and SciPy, dipolar sum over the spin density: 15 s on 4 vCPUs (Intel Xeon).", "r²SCAN single point with force-theorem magnetic anisotropy, continued from the converged state, 2 runs (12 atoms, 216 k-points, spin-polarised): 12 min (1,728-point k-mesh for the non-self-consistent bands) and 16 min (5,832-point k-mesh for the non-self-consistent bands) on 4 vCPUs (Intel Xeon).", "Together these used 2.1 vCPU-hours."]}}